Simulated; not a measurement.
{"formula": "CrMn2SnN", "space_group": "P4/mmm", "property": "orbital make-up of the electronic states", "method": {"name": "r²SCAN, with Löwdin's projections of the states", "program": "our DFT code", "known_error": "In our tests on 61 crystals, our DFT code and VASP agreed within 0.05 eV on a centre and 1 point on a share nine times in ten, but another choice of orbitals often changes a share by 10 to 60% of itself, and typically moves a centre by 0.1 eV, or by 0.3 for an early metal's d and 0.7 for a metal's p."}, "notes": ["Our DFT code projects the states on free atoms' orbitals, made orthogonal by Löwdin's method, and our own script averages over energy, so counts and shares are approximate.", "A shell's centre is the mean energy of the middle 80% of its filled states, over all its element's atoms, and its marks are the means around their 10% and 90% points. Its count includes its share of the bonds, so a formally empty shell has one too.", "What a shell has below the lowest energy that is counted, as in the 2s bands of N, O and F, is left out, so its count can be short.", "Energies are from the Fermi level, and states are counted down to −12 eV, or −17 for Sn 5s. A shell may have gaps between its marks, so its centre is a mean and needn't be a level. Weight in a distant band can pull a mark far out, and the centre too.", "Densities of states are of both spins, and are converged to about 5%, except beside narrow peaks and in dips. Those at the Fermi level are averaged over about 0.1 eV, so beside a steep edge they take in its tail.", "The rest of the states lies in shells that aren't named, such as most elements' outer s, or in no orbital, as between the atoms. Most metals' empty p shells aren't projected on, so their neighbours' counts and shares take in part of that weight.", "These states are calculated without spin–orbit coupling, which would split Sn 5p.", "The remaining notes are on the crystal's structure and ground state.", "r²SCAN can give a metal moments that are too large, or that the real one lacks, and can choose the wrong order.", "r²SCAN's large moments on Mn made several metals' volumes over 5% too large in our tests."], "caution": "The crystal's structure or ground state is in some doubt; see the notes after the results.", "values": {"filled_shells": {"Cr 3d": {"electrons_per_atom": 4.9, "centre_eV": -2.4, "lower_mark_eV": -5.5, "upper_mark_eV": -0.9}, "Mn 3d": {"electrons_per_atom": 5.5, "centre_eV": -3.26, "lower_mark_eV": -5.6, "upper_mark_eV": -1.2}, "Sn 5s": {"electrons_per_atom": 1.5, "centre_eV": -8.37, "lower_mark_eV": -9.8, "upper_mark_eV": -2.7}, "Sn 5p": {"electrons_per_atom": 3.3, "centre_eV": -3.55, "lower_mark_eV": -6.3, "upper_mark_eV": -0.8}, "N 2p": {"electrons_per_atom": 4.4, "centre_eV": -5.7, "lower_mark_eV": -7.2, "upper_mark_eV": -2.4}}, "states_at_the_fermi_level_per_eV_per_atom": 0.3, "mean_states_per_eV_per_atom_in_ranges_from_the_fermi_level": {"−1.5 to 0 eV": 0.52, "−0.3 to 0 eV": 0.27, "0 to 0.3 eV": 0.35, "0 to 1.5 eV": 0.63}, "shares_at_the_fermi_level_percent": {"Mn 3d": 45, "Cr 3d": 22, "Sn 5p": 18, "N 2p": 4, "Sn 5s": 2, "the rest": 9}, "states_at_the_fermi_level_per_eV_per_atom_of_its_element": {"Cr 3d": 0.32, "Mn 3d": 0.33, "Sn 5s": 0.033, "Sn 5p": 0.27, "N 2p": 0.063}}, "structure": {"cell": {"a": 4.098, "c": 4.136}, "sites": [["Cr", "1a", 0, 0, 0], ["Mn", "2e", 0, 0.5, 0.5], ["Sn", "1c", 0.5, 0.5, 0], ["N", "1b", 0, 0, 0.5]], "relaxed_in": "r²SCAN", "starting_structure": "a calculated one from the Alexandria database"}, "ground_state": {"method": "r²SCAN", "program": "our DFT code", "energy_above_hull_meV_per_atom": 52, "magnetic_order": "antiferromagnetic"}, "notes_on_the_results": {"notes": ["Within 1.5 eV of the Fermi level the density of states, per eV and atom and averaged over about 0.1 eV, is highest (1.34) at the lower end of that range. Within 1.5 eV of the Fermi level it is lowest (0.27) at −0.20 eV.", "The remaining notes are on the crystal's structure and ground state.", "In its magnetic order, a distortion shifts atoms by up to 0.07 Å, which is averaged out in the structure that is given."]}, "run_times": {"this_property": ["Our DFT code, r²SCAN single point with density of states (10 atoms, 405 k-points, 2,048-point k-mesh for the density of states, spin-polarised): 41 s on 16 vCPUs (AMD EPYC)."]}}